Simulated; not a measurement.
{"formula": "K5AuBr4", "space_group": "C2/m", "property": "orbital make-up of the electronic states", "method": {"name": "r²SCAN+rVV10, with Löwdin's projections of the states", "program": "our DFT code", "known_error": "In our tests on 61 crystals, our DFT code and VASP agreed within 0.05 eV on a centre and 1 point on a share nine times in ten, but another choice of orbitals often changes a share by 10 to 60% of itself, and typically moves a centre by 0.1 eV, or by 0.3 for an early metal's d and 0.7 for a metal's p."}, "notes": ["Our DFT code projects the states on free atoms' orbitals, made orthogonal by Löwdin's method, and our own script averages over energy, so counts and shares are approximate.", "A shell's centre is the mean energy of the middle 80% of its filled states, over all its element's atoms, and its marks are the means around their 10% and 90% points. Its count includes its share of the bonds, so a formally empty shell has one too.", "Energies are from the valence-band top, and states are counted down to −12 eV, or −17 for K 3p and Br 4p. A shell may have gaps between its marks, so its centre is a mean and needn't be a level. Weight in a distant band can pull a mark far out, and the centre too.", "The shares of the highest filled and the lowest empty state are means over any states that are degenerate with them. Those within 0.3 eV can differ, since a flatter band nearby can outweigh that state.", "These states are calculated without spin–orbit coupling, which would split Au 5d and Br 4p.", "The remaining notes are on the crystal's structure and ground state.", "In our tests on compounds of Rh, Ir, Pd, Pt or Au with oxygen or a halogen, the gap in r²SCAN+rVV10 was typically 30 to 50% narrower than HSE06's, which may itself be too wide.", "With spin–orbit coupling a gap in r²SCAN+rVV10 is usually too narrow, so it needn't be nearer the real one than the gap without."], "caution": "Some of these results are doubtful; see the notes after them.", "structure": {"cell": {"a": 15.393, "b": 4.618, "c": 11.366, "beta": 119.62}, "sites": [["K", "2a", 0, 0, 0], ["K", "4i", 0.2006, 0, 0.8021], ["K", "4i", 0.3981, 0, 0.6014], ["Au", "2c", 0, 0, 0.5], ["Br", "4i", 0.2009, 0, 0.2992], ["Br", "4i", 0.4008, 0, 0.1006]], "relaxed_in": "r²SCAN+rVV10", "starting_structure": "a calculated one from the Alexandria database"}, "values": {"filled_shells": {"K 3p": {"electrons_per_atom": 6.0, "centre_eV": -12.43, "lower_mark_eV": -12.5, "upper_mark_eV": -12.3}, "Au 5d": {"electrons_per_atom": 9.9, "centre_eV": -1.04, "lower_mark_eV": -1.2, "upper_mark_eV": -1.0}, "Br 4p": {"electrons_per_atom": 5.8, "centre_eV": -1.53, "lower_mark_eV": -2.0, "upper_mark_eV": -1.2}}, "shares_within_0.3_eV_of_the_valence_band_top_percent": {"Br 4p": 8, "Au 5d": 1, "the rest": 91}, "shares_within_0.3_eV_of_the_conduction_band_bottom_percent": {"Br 4p": 3, "the rest": 97}, "shares_of_the_highest_filled_state_percent": {"Br 4p": 3, "Au 5d": 3, "the rest": 94}, "shares_of_the_lowest_empty_state_percent": {"Br 4p": 3, "the rest": 97}}, "ground_state": {"method": "r²SCAN+rVV10", "program": "our DFT code", "energy_above_hull_meV_per_atom": 30, "magnetic_order": "none"}, "notes_on_the_results": {"notes": ["The highest energy at which K 3p holds most of the states is −12.20 eV, and the next band begins 10.05 eV above that.", "The rest of the states lies in shells that aren't named, such as most elements' outer s, or in no orbital, as between the atoms. At the valence-band top and conduction-band bottom it is so large that the named shells are a poor description. Most metals' empty p shells aren't projected on, so their neighbours' counts and shares take in part of that weight."]}, "run_times": {"this_property": ["Our DFT code, r²SCAN+rVV10 single point with density of states (10 atoms, 6×6×6 k-mesh, 13×13×13 k-mesh for the density of states): 2.3 min on 16 vCPUs (AMD EPYC)."]}}